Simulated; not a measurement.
{"material": "Co in Au at 500 K", "family": "solutes at the grain boundaries of liners, plugs and other chip metals", "design": {"metal": "Au", "solute": "Co", "kelvin": 500}, "method": "The DFT code. r²SCAN with PAW at 420 eV and Gaussian smearing of 0.2 eV, extrapolated to none, with spin where the host is Co, and a starting spin on solutes that may keep one. One solute lies in a crystal of 96 to 128 atoms, or at one of three high-angle boundaries in a periodic bicrystal of 80 to 112. The learned potential PET-OMat (or PET-MAD, for Ti, and for O and F in Co, Mo and W) picks up to four sites at each, and DFT relaxes them. The boundaries' widths, the harmonic vibrations and the thermal expansion come from such a potential. White and Coghlan's isotherm combines the sites. Each energy is corrected, from DFT's stress, for the strain that the cell would release if the grain could swell or the boundary widen. The boundary's stiffness is the potential's.", "check_against_measurements": {"summary": "No usable free energy of one solute was found measured in any of these metals, so the checks are on others. On fourteen pairs in Cu, Ni, Al, Pt and Nb, the change between two solutes was 0.28 eV off, against 0.46 for predicting no change, and on ten in Fe it was 0.55 against 0.35, mostly since P and S were 1.1 and 0.7 eV too strong, with nearly every large change in the right direction. The measured values were about 0.6 of ours, so the error grows with the strength. Four pairs in hcp metals were checked, which is too few for a verdict. Ca and Y in Mg (−0.37 and −0.25 eV) were near the −0.32 and −0.27 that we derived from single boundaries' profiles (Mouhib 2024, whose own value from the peak is about −0.16, and Robson 2016). Co and Cr in Zr were too strong by 1.2 and 0.5 eV, against tracer diffusion's −0.07 and 0 (Corvalán Moya 2007), and the cause is unchecked. In an as-grown Ru film, which needn't be at equilibrium, one impurity that segregates in our calculation wasn't enriched at the boundaries (Wang and co-workers). Nothing checks the deepest site or the added volume, and the clean boundaries' energies, which the reports print, failed a check against hot metals, by threefold in W and Mo.", "properties": {"free energy of segregation to the boundaries": {"bar": "unchecked", "least_change_taken_as_resolved": "0.7 eV"}}, "failed": {"a clean boundary's energy": "an error in a change of 0.60 in the logarithm, against a bar of 0.30 and 0.50 for predicting no change"}}, "no_result": "By r²SCAN, Co keeps a moment of 2.1 µB in Au. Such a solute can settle in different states of nearly the same moment, two of which lay 0.7 eV apart by that method in an unrelaxed cell of Au₂₃Co. This exercise doesn't search them, so it gives no value.", "run_times": ["r²SCAN equation of state in the DFT code (1 atoms): 14 s on 16 vCPUs (Intel Xeon).", "vibrations with the learned potential PET-OMat (108 atoms): 68 s on 16 vCPUs (Intel Xeon).", "search for sites, and vibrations, with the learned potential PET-OMat (108 atoms): 98 s on 16 vCPUs (Intel Xeon).", "r²SCAN relaxation (108 atoms): 155 s on 16 vCPUs (AMD EPYC).", "r²SCAN relaxation (108 atoms): 354 s on 60 vCPUs (AMD EPYC)."]}